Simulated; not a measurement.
{"what": "Modifying a surface, as before an etch: added HF, on AlN(0001), with NH₂ on three in four of the top Al atoms and NH₃ on the rest", "coverage": "4 HF molecules in the cell, which is 4.0 per nm², or 1/3 for each (1×1) cell of the unreconstructed face", "series": "The coverage changes, through 1, 2, 4, 6 and 8 in the cell.", "method": "Plane-wave PAW DFT in our DFT code, with a smooth cutoff centred on 570 eV, a Γ-centred 2×2 mesh, a dipole correction, and Gaussian smearing of 0.02 eV, extrapolated to zero. Slabs and gases were relaxed in r²SCAN+rVV10. RPBE, rev-vdW-DF2 and HSE06 are single points on the r²SCAN+rVV10 structures and lattice, and of those only rev-vdW-DF2 has dispersion. The cell keeps the untreated lattice, so a modified layer can be strained. Energies have no zero-point, thermal or spin–orbit terms, and none is a barrier. Each slab's energy had a search for lower electronic states, spin-polarised ones included (a lighter one in HSE06). Each gas is the lowest of a few shapes, in each functional's own lowest spin, which needn't be the measured ground state.", "starting_surface": "Al₄₈H₃₆N₆₀, over 100.1 Å². The slab was cut from the bulk crystal, with 4 bilayers, and H on three in four of the back's N atoms, which fills its bands. The lowest 2 bilayers and those H are held. The best arrangements from annealing with the learned potential PET-MAD-S were at most 0.01 eV lower in DFT. The slab is undoped, so the field of the crystal's spontaneous polarisation isn't screened by carriers. Its lowest empty level lies at its back, which narrows its gap and can take an adsorbate's electron.", "search": "Basin hopping with short anneals, on the learned potentials PET-MAD-XS and PET-MAD-S (1.6), which have no spin, tried 6,039 structures, with the added atoms on the surface, in its bonds and beneath it. The lowest structures on like materials, at a neighbouring coverage (after a further search) and with other added elements were also tried here, first on a learned potential. The structure shown was missed by this coverage's own search, and made from the lowest on a material with other elements of the same groups. The surface's own atoms could move, but none was added or lost. A structure didn't count if a molecule had come off (but for a hydride that hydrogen bonds hold), if two like added atoms had bonded, if one lay among the held atoms, or if it stood over 6 Å above the starting top. DFT calculated 21 of them and relaxed 16, with PET-MAD-S choosing the optimiser's steps. The lowest in this cell needn't be the real surface's form, nor one that it can reach.", "known_errors": "This surface's values haven't been checked against measurements. On elemental metals, r²SCAN+rVV10 overbound 14 measured adatoms by a mean 12% of their bonds (0.41 eV), and RPBE erred by 5%. Against nine measured enthalpies of reactions among main-group gases, the bare electronic energies were off by a mean 2% (0.16 eV) in r²SCAN+rVV10, 8% in RPBE, 5% in rev-vdW-DF2 and 2% in HSE06. Against four of tungsten's fluorides, which also lack spin–orbit coupling, r²SCAN+rVV10 overbound by a mean 7% (0.9 eV). Removal energies haven't been checked against measurements, and aren't etch rates. They can jump by several eV between coverages, with how well the hole heals. Of about 1,600 whose remaining atoms another calculation also reached, a fifth were over 10% lower with the rest in its lowest known form. RPBE's removal energies can be far below the others'. In one test each on Si, TiN and HfO₂, relaxing the slabs in RPBE at its own volume raised them by 1, 5 and 19% (up to 0.65 eV), which closed under a fifth of that difference. A second search, twice as hard and from another seed, ended over 0.05 eV a cell above or below the first in 3 of 78 plain overlayers, and in 33 of 76 rebuilt layers. Those 33 differed by a median 3% of the mean reaction energy (0.04 eV), and four by over 10%. On the same structures and one k-point, VASP differed from our DFT code by a mean 0.7% in both 173 reaction energies (0.01 eV) and 100 removal energies (0.03 eV).", "lowest_structure_in_r²SCAN+rVV10": "The added atoms lie on the surface, and break none of its back bonds. Still whole: 0 of the 4 HF. Formed, and still on the surface: 4 NH₃.", "reaction_energies_eV (negative is downhill)": [{"reaction": "HF(g) → HF(surface, split or whole)", "mean_from_the_starting_surface": {"r²SCAN+rVV10": -1.98, "RPBE": -1.87, "rev-vdW-DF2": -1.89, "HSE06": -1.85}, "methods_on_its_sign": "they agree", "mean_from_2_to_4_in_the_cell": {"r²SCAN+rVV10": -1.94, "RPBE": -1.83, "rev-vdW-DF2": -1.85, "HSE06": -1.82}}], "taking_off_an_atom": {"about": "The energy to take one atom of the surface into the gas, alone or with ligands from within 5 Å. PET-MAD-S ranked up to 12 unlike atoms that have enough within that reach, mostly with only their own and the nearest others, and DFT relaxed what the easiest of those left behind. That had no further search, so each value is an upper bound on its reaction's energy in this cell. A lone atom was taken from a modified site. Bonds and moves are net changes, since a like atom can drop into the hole. Only these products were tried.", "from_this_surface": [{"leaves_as": "AlF₃(g)", "its_unpaired_electrons_in_r²SCAN+rVV10": 0, "energy_eV": {"r²SCAN+rVV10": 8.05, "RPBE": 6.68, "rev-vdW-DF2": 7.57, "HSE06": 7.41}, "methods_on_the_sign": "they agree", "bonds_cut": {"Al–N": 4, "Al–F": 3}, "net_bonds_gained_by_the_rest": {"Al–N": 2}, "its_ligands": "It had none of its 3 ligands, and took 3 from other atoms.", "atoms_tried": 5, "largest_move_of_the_rest_Å": 4.45}, {"leaves_as": "NH₃(g)", "its_unpaired_electrons_in_r²SCAN+rVV10": 0, "energy_eV": {"r²SCAN+rVV10": 0.39, "RPBE": 0.02, "rev-vdW-DF2": 0.35, "HSE06": 0.2}, "methods_on_the_sign": "too near zero to tell", "its_ligands": "It had 3 of its 3 ligands already.", "atoms_tried": 11, "largest_move_of_the_rest_Å": 1.08}]}, "the_modified_layer": {"about": "All in r²SCAN+rVV10, as means over each group. For the surface's own atoms, two numbers are the values before and after the modification. Bonds are judged by distance. A back bond joins two of the starting surface's atoms, other than H and terminal groups, and counts as broken once it's 25% longer or another atom has gone into it. ICOHP (more negative for a stronger covalent bond, and not a bond energy) and the bond order ICOBI come from our DFT code's own, still provisional projection, and compare only between bonds of the same elements. Bader's charges are left out where their basins are in doubt. Löwdin's depend on the projection, and show only trends.", "added_atoms": [{"atoms": "4 F, bonded to 1 Al", "height_over_those_Å": 1.7, "Bader_charge_e": -0.9, "Löwdin_charge_e": -0.55, "F–Al": {"length_Å": 1.705, "ICOHP_eV": -7.09, "ICOBI": 0.54}}, {"atoms": "4 H, bonded to 1 N", "height_over_those_Å": 0.62, "Bader_charge_e": 0.39, "Löwdin_charge_e": 0.32, "H–N": {"length_Å": 1.017, "ICOHP_eV": -8.89, "ICOBI": 0.87}}], "lowest_and_highest_added_atom_over_the_starting_top_Å": [-0.8, 3.58], "mean_distance_to_the_nearest_like_added_atom_Å": {"H": 4.29, "F": 3.67}, "the_surface's_atoms": [{"atoms": "4 Al, bonded to 1 F of the added atoms", "rise_Å": 0.01, "Bader_charge_e": [2.5, 2.53], "change_of_Löwdin_charge_e": 0.08, "back_bonds_an_atom": {"before": 3.0, "kept": 3.0}, "kept_back_bonds": {"to": "N", "length_Å": [1.88, 1.881], "ICOHP_eV": [-5.78, -5.73], "ICOBI": [0.629, 0.613]}}, {"atoms": "2 N, bonded to 1 H of the added atoms", "rise_Å": 0.03, "Bader_charge_e": [-1.53, -1.43], "change_of_Löwdin_charge_e": 0.19}, {"atoms": "2 lifted N, bonded to 1 H of the added atoms", "rise_Å": 2.8, "Bader_charge_e": [-1.48, -1.12], "change_of_Löwdin_charge_e": 0.01}], "broken_back_bonds_in_the_cell": 0, "held_by_hydrogen_bonds_alone": {"NH₃": 4}}, "levels_eV": {"about": "The edges are the highest filled and lowest empty levels on the mesh, from the vacuum over the top face. The whole slab's are often states of its untreated back, so the upper half's take only levels with a third or more of their weight above about the starting slab's middle, and can jump by 1 eV or more as a level crosses that share. They are a thin slab's, which may be surface states, and aren't the bulk's ionisation energy or electron affinity.", "edges": {"r²SCAN+rVV10": {"before": {"whole_slab": [-5.17, -2.33], "upper_half": [-5.17, -0.79]}, "after": {"whole_slab": [-4.98, -2.47], "upper_half": [-4.98, -0.81]}}, "HSE06": {"before": {"whole_slab": [-5.81, -2.39], "upper_half": [-5.81, -0.76]}, "after": {"whole_slab": [-5.65, -2.58], "upper_half": [-5.65, -0.85]}}}, "rise_of_the_vacuum_level_over_the_held_atoms'_potential": {"r²SCAN+rVV10": 0.14, "RPBE": 0.14, "rev-vdW-DF2": 0.11, "HSE06": 0.19}}, "other_structures": {"others_that_r²SCAN+rVV10_relaxed_to_within_0.01_to_0.2_eV_a_cell": 4, "some_with_other_sites_or_bonds (which needn't be the next lowest)": [{"r²SCAN+rVV10_energy_above_this_one_eV_a_cell": 0.76, "added_atoms": "4 H bonded to 1 N; 3 F bonded to 1 Al; 1 F held by hydrogen bonds alone. Broken bonds of the surface's own: 0."}, {"r²SCAN+rVV10_energy_above_this_one_eV_a_cell": 1.8, "added_atoms": "4 H bonded to 1 N; 3 F bonded to 1 Al; 1 F bonded to 1 Al, with at least one of those over 0.6 Å above it. Broken bonds of the surface's own: 9."}]}, "structure": {"about": "Relaxed in r²SCAN+rVV10, in Cartesian Å, and without its 81 deepest atoms.", "cell": [[10.752, 0.0, 0.0], [-5.376, 9.311, 0.0], [0.0, 0.0, 31.0]], "added": ["H 6.75 4.09 17.09", "H -0.18 3.33 15.99", "H 6.55 6.47 13.52", "H 8.25 0.22 13.25", "F -0.87 1.53 12.73", "F 4.48 7.76 12.72", "F -0.80 4.69 12.72", "F 4.49 1.63 12.71"], "others": ["N 6.76 3.81 16.12", "H 5.50 0.37 16.02", "H 5.73 7.52 15.95", "H 4.56 6.39 15.89", "H 7.74 3.61 15.88", "H 5.99 1.89 15.63", "H 6.48 4.63 15.59", "N 5.25 6.87 15.33", "N -0.93 3.20 15.33", "N 5.67 1.00 15.24", "H 4.78 1.18 14.81", "H -0.73 2.35 14.80", "H -0.88 3.96 14.65", "H 4.74 7.43 14.64", "H 6.66 0.34 13.61", "H 6.62 2.78 13.52", "H 4.66 5.41 13.46", "H -0.32 7.31 13.46", "H -2.99 8.88 13.45", "H 4.81 3.80 13.38", "H 1.00 5.83 13.37", "H 0.97 3.38 13.35", "H 0.83 0.06 13.35", "H 2.62 5.84 13.34", "H 8.23 2.87 13.31", "H -0.96 8.78 13.30", "H 2.63 3.57 13.25", "H -2.58 6.62 13.22", "H 1.93 8.16 13.18", "H 7.40 5.09 13.18", "H 1.92 2.01 13.17", "N 1.96 9.19 12.97", "N -3.44 6.11 12.95", "N 1.79 6.28 12.94", "N 1.75 0.16 12.94", "N 4.36 4.59 12.94", "N -1.00 7.84 12.94", "N 7.34 3.17 12.93", "N 1.82 3.02 12.92", "Al 1.79 0.01 11.11", "Al 7.18 3.10 11.10", "Al 4.48 4.65 11.10", "Al 1.80 6.21 11.10", "Al -0.90 7.77 11.10", "Al 7.16 0.00 11.05", "Al 7.17 6.20 11.03", "Al -0.89 1.56 11.02", "Al 4.48 7.76 11.02", "Al 4.47 1.56 11.02", "Al -0.89 4.66 11.01", "Al 1.79 3.11 10.99", "N 3.59 6.21 10.46", "N 6.27 4.65 10.46", "N 6.27 1.55 10.46", "N 0.90 7.76 10.46", "N 3.57 0.00 10.46", "N -4.47 7.76 10.45", "N -1.79 6.21 10.45", "N 8.96 0.00 10.45", "N -1.78 3.11 10.45", "N 0.89 1.55 10.44", "N 3.58 3.11 10.44", "N 0.90 4.66 10.44"]}, "run_times": ["r²SCAN+rVV10 relaxation of the starting surface in our DFT code, with other functionals' single points (144 atoms): 1,039 s on 16 vCPUs (Intel Xeon).", "r²SCAN+rVV10 relaxations of a gas in our DFT code, with other functionals' single points, 3 runs (2 to 4 atoms): 56 to 1,851 s each on 8 vCPUs (AMD EPYC).", "r²SCAN+rVV10 relaxations with the treatment undone, in our DFT code (144 atoms): 118 s on 16 vCPUs (AMD EPYC 9755).", "HSE06 single points in our DFT code, from r²SCAN+rVV10's states (144 atoms): 499 s on 32 vCPUs (Intel Xeon).", "basin hopping on the learned potentials PET-MAD-XS and PET-MAD-S (1.6), 7 runs (152 atoms): 3,791 to 5,562 s each on 16 vCPUs (AMD EPYC, Intel Xeon).", "r²SCAN+rVV10 relaxations of a coverage's candidates in our DFT code, with other functionals' single points, 3 runs (152 atoms): 582 to 2,237 s each on 16 vCPUs (AMD EPYC 9755, Intel Xeon).", "relaxations with a learned potential, and not DFT, 4 runs (152 atoms): 3 to 5 s each on one shared H100.", "r²SCAN+rVV10 relaxations of the surfaces that products leave behind, in our DFT code, with other functionals' single points (148 atoms): 2,184 s on 16 vCPUs (AMD EPYC 9755).", "HSE06 single points in our DFT code, from r²SCAN+rVV10's states (152 atoms): 70 s on one H100."]}